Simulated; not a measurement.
{"formula": "C12H10CuN2O8", "space_group": "P-1", "property": "orbital make-up of the electronic states", "method": {"name": "r²SCAN+rVV10, with Löwdin's projections of the states", "program": "our DFT code", "known_error": "In our tests on 61 crystals, our DFT code and VASP agreed within 0.05 eV on a centre and 1 point on a share nine times in ten, but another choice of orbitals often changes a share by 10 to 60% of itself, and typically moves a centre by 0.1 eV, or by 0.3 for an early metal's d and 0.7 for a metal's p."}, "notes": ["Our DFT code projects the states on free atoms' orbitals, made orthogonal by Löwdin's method, and our own script averages over energy, so counts and shares are approximate.", "A shell's centre is the mean energy of the middle 80% of its filled states, over all its element's atoms, and its marks are the means around their 10% and 90% points. Its count includes its share of the bonds, so a formally empty shell has one too.", "Energies are from the valence-band top, and states are counted down to −12 eV. A shell may have gaps between its marks, so its centre is a mean and needn't be a level. Weight in a distant band can pull a mark far out, and the centre too.", "The shares of the highest filled and the lowest empty state are means over any states that are degenerate with them. Those within 0.3 eV can differ, since a flatter band nearby can outweigh that state.", "The rest of the states lies in shells that aren't named, such as most elements' outer s, or in no orbital, as between the atoms. Most metals' empty p shells aren't projected on, so their neighbours' counts and shares take in part of that weight.", "The remaining notes are on the crystal's structure and ground state.", "r²SCAN binds monovalent Cu in oxides too weakly against divalent Cu and the metal, by about 0.1 eV for each Cu atom in our test against measurement. So it makes Cu₂O unstable against CuO and Cu, though the real one is stable.", "Without a U, the gap in r²SCAN+rVV10 of a compound with moments on an open d shell can be several times too narrow.", "r²SCAN+rVV10 can choose the wrong magnetic order, or give one to a crystal that really has none."], "caution": "Some of these results are doubtful; see the notes after them.", "structure": {"cell": {"a": 4.683, "b": 9.13, "c": 14.312, "alpha": 88.68, "beta": 82.49, "gamma": 75.4}, "sites": [["N", "2i", 0.1678, 0.1387, 0.3358], ["N", "2i", 0.3335, 0.6521, 0.779], ["H", "2i", 0.1009, 0.2678, 0.4084], ["H", "2i", 0.1148, 0.7981, 0.2688], ["H", "2i", 0.1972, 0.0581, 0.9617], ["H", "2i", 0.2761, 0.3324, 0.6809], ["H", "2i", 0.2972, 0.6593, 0.067], ["H", "2i", 0.3716, 0.1665, -0.0002], ["H", "2i", 0.3393, 0.5994, 0.4408], ["H", "2i", 0.4383, 0.1139, 0.5393], ["H", "2i", 0.4101, 0.3802, 0.011], ["H", "2i", 0.4704, 0.1705, 0.8486], ["Cu", "2i", 0.1205, 0.7613, 0.893], ["C", "2i", 0.0211, 0.4936, 0.8428], ["C", "2i", 0.071, 0.014, 0.3359], ["C", "2i", 0.1738, 0.9932, 0.5897], ["C", "2i", 0.1956, 0.8991, 0.2692], ["C", "2i", 0.2462, 0.525, 0.7671], ["C", "2i", 0.3415, 0.3988, 0.3667], ["C", "2i", 0.3565, 0.4321, 0.6885], ["C", "2i", 0.3848, 0.1632, 0.2714], ["C", "2i", 0.423, 0.9178, 0.2029], ["C", "2i", 0.435, 0.5303, 0.3784], ["C", "2i", 0.4669, 0.3052, 0.2846], ["C", "2i", 0.4755, 0.9489, 0.8005], ["O", "2i", 0.0743, 0.6209, 0.1606], ["O", "2i", 0.064, 0.407, 0.0902], ["O", "2i", 0.1435, 0.3648, 0.432], ["O", "2i", 0.2099, 0.1168, 0.0174], ["O", "2i", 0.2629, 0.1181, 0.5902], ["O", "2i", 0.2648, 0.9362, 0.8663], ["O", "2i", 0.2838, 0.8878, 0.5328], ["O", "2i", 0.4084, 0.6965, 0.0114]], "relaxed_in": "r²SCAN+rVV10", "starting_structure": "a measured one from the Crystallography Open Database"}, "values": {"filled_shells": {"N 2p": {"electrons_per_atom": 3.5, "centre_eV": -5.09, "lower_mark_eV": -9.8, "upper_mark_eV": -1.4}, "H 1s": {"electrons_per_atom": 0.5, "centre_eV": -7.06, "lower_mark_eV": -10.2, "upper_mark_eV": -4.2}, "Cu 3d": {"electrons_per_atom": 9.2, "centre_eV": -2.2, "lower_mark_eV": -4.8, "upper_mark_eV": -0.7}, "C 2p": {"electrons_per_atom": 2.4, "centre_eV": -5.65, "lower_mark_eV": -10.1, "upper_mark_eV": -1.5}, "O 2p": {"electrons_per_atom": 4.8, "centre_eV": -4.58, "lower_mark_eV": -8.6, "upper_mark_eV": -1.5}}, "shares_within_0.3_eV_of_the_valence_band_top_percent": {"C 2p": 39, "O 2p": 34, "Cu 3d": 17, "N 2p": 6, "the rest": 4}, "shares_within_0.3_eV_of_the_conduction_band_bottom_percent": {"Cu 3d": 61, "O 2p": 21, "N 2p": 7, "C 2p": 3, "the rest": 7}, "shares_of_the_highest_filled_state_percent": {"C 2p": 65, "O 2p": 29, "Cu 3d": 3, "N 2p": 1, "the rest": 2}, "shares_of_the_lowest_empty_state_percent": {"Cu 3d": 61, "O 2p": 21, "N 2p": 7, "C 2p": 3, "the rest": 7}}, "ground_state": {"method": "r²SCAN+rVV10", "program": "our DFT code", "energy_above_hull_meV_per_atom": 168, "magnetic_order": "antiferromagnetic"}, "notes_on_the_results": {"notes": ["What a shell has below the lowest energy that is counted, as in the 2s bands of N, O and F, is left out, so its count can be short. That limit may run through a band here, so the marks and centres of H 1s and C 2p may depend on it.", "The remaining notes are on the crystal's structure and ground state.", "Its volume ends 6% smaller than in the measured structure from which it began. The calculation leaves out thermal and zero-point expansion."]}, "run_times": {"this_property": ["Our DFT code, r²SCAN+rVV10 single point with density of states (66 atoms, 54 k-points, 364-point k-mesh for the density of states, spin-polarised): 31 min on 16 vCPUs (Intel Xeon)."]}}